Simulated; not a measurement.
{"formula": "BaSn5", "space_group": "Immm", "property": "Bader charges", "method": {"name": "r²SCAN, with Bader's analysis of the density", "program": "our DFT code", "known_error": "In our tests on over 100 crystals, our DFT code's and VASP's mean charges of an element differed by 0.01 e in the median, and by about 0.3 e at most, in perchlorates, where our DFT code's match a calculation with all the electrons."}, "notes": ["Sites are numbered by element in the order of the structure's list, and are given only where an element's atoms differ by 0.05 e or more.", "A Bader charge is not an oxidation state: in a salt it's usually smaller, and in an alloy it also counts how the atoms share the space.", "Our own script averages the atoms' charges, and gives any maximum of the density on a bond between two like atoms of a non-metal or metalloid to those atoms.", "Electrons between the atoms, as in an electride, count as an atom's unless the density has a maximum there.", "The values leave out spin–orbit coupling.", "The remaining notes are on the crystal's structure and ground state.", "r²SCAN puts grey tin, the reference for Sn, about 0.1 eV per atom too far below white tin, the metal (against the real difference in Mehl et al., arXiv:2010.07168). So a metal's formation energy can be about 0.1 eV too high for each Sn atom, as our fit to measured intermetallics also finds, with a wide scatter. That changes its energy above the hull only where elemental Sn is a competing phase."], "caution": "The crystal's structure or ground state is in some doubt; see the notes after the results.", "values": {"mean_charges_e": {"Ba": 1.22, "Sn": -0.24}, "charges_of_unlike_sites_e": {"Sn1": -0.1, "Sn2": -0.28}, "mean_basin_volumes_Å3": {"Ba": 28.6, "Sn": 31.5}}, "structure": {"cell": {"a": 4.538, "b": 7.425, "c": 11.032}, "sites": [["Ba", "2a", 0, 0, 0], ["Sn", "2d", 0.5, 0, 0.5], ["Sn", "8l", 0, 0.1971, 0.3335]], "relaxed_in": "r²SCAN", "starting_structure": "a calculated one from the Alexandria database"}, "ground_state": {"method": "r²SCAN", "program": "our DFT code", "energy_above_hull_meV_per_atom": 61, "magnetic_order": "none"}, "notes_on_the_results": {"notes": ["The remaining notes are on the crystal's structure and ground state.", "Another structure of this formula, one built by analogy with a form of BaGe₅, in space group Imma, lies 13 meV per atom below the crystal."]}, "run_times": {"this_property": ["Our DFT code, r²SCAN single point with Bader charges (6 atoms, 540 k-points): 24 s on 4 vCPUs (AMD EPYC)."]}}